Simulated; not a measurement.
{"formula": "KTl2AgF8", "space_group": "Pmmm", "property": "relaxed structure and formation energy", "method": {"name": "r²SCAN", "program": "our DFT code", "known_error": "On oxides and halides in our tests, it missed measured formation enthalpies by 0.07 eV per atom and volumes by 1% on average. Its competing phases and elements may have used any of our builds. Put on one zero, their energies agreed within 0.13 meV per atom in nine of ten, but about one magnetic run in fifty ended in another state."}, "notes": ["The values with spin–orbit coupling rest on a further run, with no atom moved. All the others leave it out. In our tests on six compounds, our DFT code and VASP differed by 0.01 eV per atom on average in the coupling's effect on the formation energy.", "The hull is built from a list of measured and predicted phases of these elements, in the same method. Most of those were relaxed by a learned potential and then loosely by DFT, which in a few left the potential's cell as it was.", "In our tests the cohesive energies of 22 transition metals missed by 0.4 eV per atom on average, and a compound carries its elements' errors in proportion.", "Without spin–orbit coupling, which lowers free atoms of Tl, Pb, Bi and Po, the cohesive energy is too high.", "A label such as F1 counts that element's sites, in the structure's order.", "The formation energy is relative to bcc K, hcp Tl, fcc Ag and F₂ molecules.", "Our list of phases has no other structure of this formula, so none was compared.", "r²SCAN puts Cu's and Ag's filled d levels too high, so such a compound's gap is typically 1 to 2 eV too narrow, and can close.", "With spin–orbit coupling a gap in r²SCAN is usually too narrow, so it needn't be nearer the real one than the gap without."], "caution": "Some of these results are doubtful; see the notes after them.", "structure": {"cell": {"a": 3.806, "b": 6.03, "c": 7.589}, "sites": [["K", "1a", 0, 0, 0], ["Tl", "2t", 0.5, 0.5, 0.252], ["Ag", "1c", 0, 0, 0.5], ["F", "2o", 0.5, 0.2921, 0], ["F", "2p", 0.5, 0.2839, 0.5], ["F", "4u", 0, 0.2882, 0.2559]], "relaxed_in": "r²SCAN", "before_relaxation": {"source": "a calculated one from the Alexandria database", "space_group": "P-1", "cell": {"a": 4.114, "b": 6.171, "c": 7.577, "alpha": 91.81, "beta": 90.53, "gamma": 93.78}, "sites": [["K", "1a", 0, 0, 0], ["Tl", "2i", 0.4541, 0.4964, 0.748], ["Ag", "1b", 0, 0, 0.5], ["F", "2i", 0.0545, 0.3371, 0.2446], ["F", "2i", 0.072, 0.237, 0.7326], ["F", "2i", 0.4351, 0.7114, 0.5102], ["F", "2i", 0.4502, 0.7089, 0.0057]]}}, "values": {"formation_energy_eV_per_atom": -2.05, "energy_above_hull_meV_per_atom": 38, "cohesive_energy_eV_per_atom": 3.29, "band_gap_eV": 0.44, "gap_is_direct": true, "least_direct_gap_eV": 0.44, "density_g_per_cm3": 6.75, "volume_Å3_per_atom": 14.52, "magnetic_order": "none", "formation_energy_with_spin_orbit_eV_per_atom": -2.026, "band_gap_with_spin_orbit_eV": 0.33, "least_direct_gap_with_spin_orbit_eV": 0.33, "dimensions_of_bonding": 3, "is_polar": false, "nearest_neighbours_Å": {"Tl–F": 2.29, "Ag–F": 2.54, "K–F": 2.59}, "neighbours": {"K": "8 F (4 at 2.59 and 4 at 2.61 Å) [distorted KF₈ cube]", "Tl": "8 F at 2.29 Å [TlF₈ cube]", "Ag": "8 F (4 at 2.54 and 4 at 2.56 Å) [distorted AgF₈ cube]", "F1": "2 Tl at 2.29 Å (114° apart) and 2 K at 2.59 Å", "F2": "2 Tl at 2.29 Å (111° apart) and 2 Ag at 2.56 Å", "F3": "2 Tl at 2.29 Å (112° apart), 1 Ag at 2.54 Å and 1 K at 2.61 Å"}, "shortest_distances_of_other_pairs_Å": {"Tl–Tl": 3.76, "K–Ag": 3.79, "K–K": 3.81, "Ag–Ag": 3.81}, "lowest_mixture_of_other_formulas": [{"formula": "KTl2F7", "space_group": "C2/m", "share_of_atoms": 0.417, "formation_energy_eV_per_atom": -2.268, "structure_is_by_analogy": true}, {"formula": "TlAg2F5", "space_group": "Pnma", "share_of_atoms": 0.333, "formation_energy_eV_per_atom": -1.617, "structure_is_from": "Alexandria"}, {"formula": "KTlF4", "space_group": "P3_1", "share_of_atoms": 0.25, "formation_energy_eV_per_atom": -2.416, "structure_is_from": "the Materials Project"}], "energy_above_that_mixture_meV_per_atom": 38}, "notes_on_the_results": {"notes": ["DFT reaches this structure both by itself and after a learned potential has taken the relaxation's first steps. No distortion of lower symmetry was looked for, except any that an order of spins or orbitals brings, so the crystal may be unstable against one.", "With a gap as narrow as this crystal's, r²SCAN can put the wrong valley lowest, as it does in Ge.", "The crystal's relaxation began in space group P-1 with 12 atoms in the primitive cell, and ended within 0.03 Å of the higher symmetry of space group Pmmm.", "Through its 8 F, Tl shares edges with 4 Tl and 4 Ag. Through its 8 F, Ag shares edges with 8 Tl and 2 Ag. That count leaves out K.", "No lower state came from starting with parallel or opposed spins.", "The band gap is direct, at Γ. The valence bands are as high at the zone-boundary point k = (0.5, 0, 0.5), to within 0.01 eV. Here k is in the reciprocal axes of the conventional cell.", "Spin–orbit coupling changes the gap by at most a third, and on average narrows the direct gaps by under a third of the least one, so the bands are taken not to be inverted by it."]}, "run_times": {"relaxation_and_ground_state": ["The learned potential PET-MAD, first guess at the structure, which DFT may not use (12 atoms): 10 s on 4 vCPUs (AMD EPYC).", "Our DFT code, r²SCAN single point, 4 runs (12 atoms): from 10 s (64 k-points) to 25 s (48 k-points, spin-polarised) on 4 vCPUs (Intel Xeon), summing to 63 s.", "Our DFT code, r²SCAN single point, 3 runs: from 7 s (24 atoms, 32 k-points, spin-polarised, light settings) to 17 s (12 atoms, 256 k-points) on 16 vCPUs (Intel Xeon), summing to 32 s.", "Our DFT code, r²SCAN relaxation, 4 runs (12 atoms): from 4 s (48 k-points, 2 steps) to 12 s (108 k-points, 8 steps) on 16 vCPUs (Intel Xeon), summing to 35 s.", "Our DFT code, r²SCAN single point with band energies, 2 runs (12 atoms, 120 k-points): 15 s (bands at 29 k-points) and 19 s (bands at 335 k-points) on 16 vCPUs (Intel Xeon).", "Our DFT code, r²SCAN+SOC single point with band energies, 2 runs (12 atoms, 64 k-points): 11 s (with a search for the band edges over many further k-points) and 32 s (bands at 13 k-points) on 16 vCPUs (Intel Xeon).", "Together these used 43 vCPU-minutes."]}}